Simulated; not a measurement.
{"material": "amorphous Sr₀.₇Ti₀.₃O₁.₃ on Si", "family": "amorphous insulators on silicon, germanium and other cubic channels", "design": {"channel": "Si", "host": "Sr", "guest": "Ti", "share": 0.3, "nitrogen": 0}, "what": "one cell of amorphous Sr₀.₇Ti₀.₃O₁.₃", "formula": "Sr31Ti13O57", "method": "Quenched from the melt with the learned potential PET-MAD, which also gave the vibrations, and relaxed with its cell in r²SCAN (our DFT code). The gap with vibrations is from one snapshot, so its difference from the gap at rest is noisy. A gap is at Γ. It passes over one filled level for every 20 anions, and up to as many empty ones that are spread over fewer than ten atoms. The optical permittivity is from r²SCAN in VASP.", "check_against_measurements": {"summary": "This method failed its check, against internal photoemission from one group on 12 channels and photoemission from seven groups on silicon. Between channels, a change in the insulator's conduction edge over the channel's valence edge was 0.68 eV off (root mean square), where 0.5 was allowed and predicting no change gives 0.70. A change of insulator was 0.69 eV off for electrons, against 0.64, and 0.87 for holes, against 0.92. Without silica, both were about twice as far off as predicting no change. Against internal photoemission, the conduction edges of insulators other than silica lay 0.5 eV too low on silicon, on average, and 0.5 eV too high on germanium. Barriers for holes were 0.7 eV too high on average, and Al₂O₃'s and HfO₂'s on silicon 0.9 to 2.3 eV too high. Nine of the alloy channels weren't compared, SiGe among them. The channel's gap, which the barrier for electrons subtracts, is unchecked, as are the density, the permittivity and the bonds.", "properties": {}}, "caveats": ["By our own rule, a cell is partly crystallised if its cations' strongest Bragg peak is over half a perfect crystal's. Glassy ones have 0.15 to 0.4 of it, and some lie between.", "The hybrid's gaps of these glasses can miss those of real films by about 2 eV either way. Silica's is 9.9 eV against a measured 8.9 (Afanas'ev and Stesmans, 2000)."], "quench_ps": 13.8, "partly_crystallised": false, "density_g_cm3": 3.854, "optical_permittivity_zz": 3.143, "gap_ev": {"r2scan": 3.545, "hse06": 4.515, "dielectric_dependent_pbe0": 5.831, "dielectric_dependent_pbe0_with_vibrations": 5.632}, "cations": {"Sr": {"anions_around": 5.774, "median_bond_angstrom": 2.548}, "Ti": {"anions_around": 4.0, "median_bond_angstrom": 1.815}}, "largest_force_left_ev_angstrom": 0.034, "structure_from_learned_potential": {"lattice_angstrom": [[12.315, 0.0, 0.0], [0.0, 12.315, 0.0], [0.0, 0.0, 12.315]], "sites_fractional": [["O", 0.1459, 0.1784, 0.2877], ["O", 0.5486, 0.4559, 0.385], ["Ti", 0.5939, 0.8347, 0.163], ["O", 0.6586, 0.2136, 0.9785], ["Sr", 0.1529, 0.6563, 0.8928], ["Sr", 0.5055, 0.8596, 0.844], ["O", 0.3689, 0.1692, 0.1816], ["Sr", 0.3764, 0.3687, 0.287], ["O", 0.6632, 0.9644, 0.177], ["O", 0.7647, 0.4061, 0.3057], ["Sr", 0.064, 0.1244, 0.0932], ["O", 0.8946, 0.6845, 0.3106], ["Ti", 0.7257, 0.952, 0.7504], ["Ti", 0.4949, 0.8225, 0.4177], ["O", 0.3304, 0.772, 0.7788], ["Sr", 0.8365, 0.8857, 0.2582], ["Sr", 0.2176, 0.3448, 0.8136], ["Sr", 0.04, 0.9175, 0.638], ["O", 0.8548, 0.903, 0.6996], ["Sr", 0.7372, 0.8763, 0.5208], ["O", 0.9326, 0.5906, 0.9146], ["Ti", 0.9451, 0.7066, 0.4454], ["Ti", 0.0072, 0.1345, 0.8323], ["Sr", 0.3692, 0.0077, 0.5598], ["O", 0.754, 0.5583, 0.7571], ["O", 0.2676, 0.9644, 0.2572], ["O", 0.6153, 0.24, 0.4417], ["O", 0.316, 0.6456, 0.0282], ["O", 0.9821, 0.2274, 0.4887], ["O", 0.0101, 0.9698, 0.2089], ["Ti", 0.2911, 0.5052, 0.0668], ["O", 0.0765, 0.3903, 0.6501], ["O", 0.6915, 0.7303, 0.1949], ["Sr", 0.3259, 0.8168, 0.1334], ["O", 0.1827, 0.4618, 0.9756], ["O", 0.9814, 0.8481, 0.4521], ["O", 0.7161, 0.5422, 0.0132], ["O", 0.3557, 0.2252, 0.8847], ["O", 0.7045, 0.0828, 0.6903], ["O", 0.9466, 0.7986, 0.0804], ["Sr", 0.7679, 0.0704, 0.0323], ["Sr", 0.8602, 0.6295, 0.1206], ["Sr", 0.0978, 0.5784, 0.273], ["Sr", 0.0029, 0.3927, 0.0059], ["O", 0.6033, 0.7321, 0.4624], ["O", 0.9713, 0.477, 0.1766], ["O", 0.9043, 0.2295, 0.1299], ["Sr", 0.9191, 0.8444, 0.8878], ["O", 0.0638, 0.6207, 0.4758], ["Sr", 0.1926, 0.8483, 0.3967], ["Sr", 0.1989, 0.2243, 0.5044], ["O", 0.8274, 0.672, 0.5289], ["O", 0.918, 0.2014, 0.7266], ["O", 0.5142, 0.8097, 0.042], ["Ti", 0.4161, 0.1764, 0.762], ["O", 0.7178, 0.9351, 0.8958], ["O", 0.4106, 0.0239, 0.7622], ["O", 0.3246, 0.2231, 0.6553], ["Sr", 0.5284, 0.6054, 0.0099], ["Sr", 0.5469, 0.0959, 0.3109], ["O", 0.8308, 0.3824, 0.9034], ["O", 0.6306, 0.8512, 0.693], ["O", 0.1448, 0.7602, 0.2191], ["Sr", 0.4739, 0.2487, 0.0356], ["O", 0.0798, 0.2321, 0.9149], ["O", 0.5324, 0.2611, 0.7262], ["Ti", 0.0705, 0.8567, 0.1342], ["O", 0.2962, 0.3892, 0.4641], ["Sr", 0.2269, 0.9339, 0.8403], ["Ti", 0.2803, 0.1082, 0.281], ["O", 0.2599, 0.5435, 0.7683], ["Ti", 0.8008, 0.524, 0.8911], ["O", 0.9449, 0.0457, 0.933], ["O", 0.5093, 0.6457, 0.8248], ["Ti", 0.9637, 0.2984, 0.6189], ["Sr", 0.9198, 0.5493, 0.657], ["O", 0.4247, 0.5858, 0.6217], ["O", 0.2528, 0.4928, 0.2076], ["Sr", 0.9447, 0.3244, 0.2918], ["O", 0.5794, 0.286, 0.218], ["Sr", 0.0116, 0.0527, 0.3908], ["O", 0.3611, 0.1398, 0.4029], ["O", 0.1053, 0.0608, 0.7577], ["O", 0.4238, 0.4396, 0.0625], ["O", 0.5459, 0.954, 0.4527], ["O", 0.1698, 0.007, 0.5069], ["Sr", 0.715, 0.2556, 0.7951], ["Sr", 0.6182, 0.6547, 0.6543], ["Sr", 0.7417, 0.3458, 0.0915], ["Sr", 0.7697, 0.1633, 0.5277], ["O", 0.4828, 0.8223, 0.2645], ["Sr", 0.4667, 0.3561, 0.5613], ["Ti", 0.379, 0.6345, 0.7524], ["O", 0.1653, 0.8981, 0.0288], ["O", 0.0806, 0.8062, 0.7911], ["O", 0.8448, 0.3753, 0.6009], ["Ti", 0.6337, 0.3466, 0.34], ["Sr", 0.2247, 0.5287, 0.5669], ["O", 0.8128, 0.0186, 0.4069], ["Sr", 0.7045, 0.6008, 0.3612], ["O", 0.3645, 0.818, 0.4797]]}, "structure_after_r2scan": {"lattice_angstrom": [[12.063, -0.157, 0.156], [-0.157, 11.958, 0.033], [0.156, 0.033, 12.702]], "sites_fractional": [["O", 0.1166, 0.1817, 0.3058], ["O", 0.5321, 0.4663, 0.3581], ["Ti", 0.5944, 0.8317, 0.1625], ["O", 0.6528, 0.2058, 0.9747], ["Sr", 0.168, 0.641, 0.8866], ["Sr", 0.5151, 0.8636, 0.8436], ["O", 0.3053, 0.1938, 0.1647], ["Sr", 0.3613, 0.3734, 0.2804], ["O", 0.6703, 0.9633, 0.1748], ["O", 0.7551, 0.4077, 0.2931], ["Sr", 0.0815, 0.1161, 0.0984], ["O", 0.8915, 0.6827, 0.3202], ["Ti", 0.7448, 0.9411, 0.7478], ["Ti", 0.4762, 0.8166, 0.414], ["O", 0.3483, 0.7657, 0.7706], ["Sr", 0.8323, 0.8828, 0.2641], ["Sr", 0.225, 0.3411, 0.8039], ["Sr", 0.0458, 0.9013, 0.643], ["O", 0.8697, 0.8713, 0.7176], ["Sr", 0.707, 0.914, 0.5187], ["O", 0.9582, 0.5876, 0.9486], ["Ti", 0.924, 0.712, 0.4542], ["Ti", 0.0226, 0.1176, 0.8458], ["Sr", 0.3455, 0.0332, 0.5485], ["O", 0.7989, 0.5925, 0.7783], ["O", 0.2749, 0.9732, 0.2645], ["O", 0.5931, 0.2561, 0.4296], ["O", 0.3245, 0.6485, 0.0181], ["O", 0.9629, 0.2242, 0.5134], ["O", 0.0202, 0.9586, 0.2306], ["Ti", 0.2981, 0.5051, 0.0612], ["O", 0.0707, 0.3761, 0.6615], ["O", 0.6886, 0.7227, 0.1933], ["Sr", 0.3237, 0.8134, 0.1371], ["O", 0.1973, 0.4515, 0.9682], ["O", 0.9171, 0.8632, 0.462], ["O", 0.73, 0.5396, 0.0167], ["O", 0.3897, 0.2469, 0.8583], ["O", 0.7333, 0.066, 0.667], ["O", 0.9313, 0.8038, 0.0927], ["Sr", 0.7755, 0.0634, 0.0276], ["Sr", 0.869, 0.6161, 0.1379], ["Sr", 0.1032, 0.5642, 0.2956], ["Sr", 0.0151, 0.3817, 0.0165], ["O", 0.5977, 0.7465, 0.4572], ["O", 0.983, 0.4622, 0.1898], ["O", 0.9038, 0.2187, 0.1188], ["Sr", 0.9233, 0.8158, 0.895], ["O", 0.0625, 0.6629, 0.4896], ["Sr", 0.1725, 0.8523, 0.3829], ["Sr", 0.1817, 0.2598, 0.5026], ["O", 0.8163, 0.6373, 0.5295], ["O", 0.9208, 0.1866, 0.7602], ["O", 0.5176, 0.8134, 0.0436], ["Ti", 0.4325, 0.1831, 0.738], ["O", 0.7167, 0.9387, 0.8879], ["O", 0.414, 0.0295, 0.7488], ["O", 0.3304, 0.2296, 0.6403], ["Sr", 0.5428, 0.6064, 0.0094], ["Sr", 0.5782, 0.0852, 0.3138], ["O", 0.8449, 0.38, 0.9045], ["O", 0.6381, 0.8468, 0.6949], ["O", 0.1373, 0.7479, 0.215], ["Sr", 0.4603, 0.2412, 0.0335], ["O", 0.0996, 0.2174, 0.9236], ["O", 0.5592, 0.2509, 0.6811], ["Ti", 0.065, 0.8512, 0.1384], ["O", 0.2747, 0.4304, 0.452], ["Sr", 0.2341, 0.9247, 0.8437], ["Ti", 0.2592, 0.1224, 0.2839], ["O", 0.2747, 0.5377, 0.7547], ["Ti", 0.8267, 0.5279, 0.9034], ["O", 0.9617, 0.023, 0.9431], ["O", 0.5277, 0.6372, 0.8272], ["Ti", 0.9536, 0.2819, 0.6466], ["Sr", 0.9397, 0.545, 0.6542], ["O", 0.4568, 0.584, 0.6211], ["O", 0.2508, 0.5031, 0.196], ["Sr", 0.9312, 0.3021, 0.2843], ["O", 0.5693, 0.2723, 0.2075], ["Sr", 0.9854, 0.0572, 0.4095], ["O", 0.3415, 0.1778, 0.3916], ["O", 0.1173, 0.0492, 0.7583], ["O", 0.4327, 0.4396, 0.0647], ["O", 0.5096, 0.9571, 0.4552], ["O", 0.1537, 0.0028, 0.5015], ["Sr", 0.7208, 0.2478, 0.7996], ["Sr", 0.6525, 0.6518, 0.6619], ["Sr", 0.7377, 0.3384, 0.0832], ["Sr", 0.7378, 0.2037, 0.5343], ["O", 0.4822, 0.824, 0.2653], ["Sr", 0.4589, 0.3722, 0.5432], ["Ti", 0.4021, 0.6269, 0.7501], ["O", 0.1667, 0.9022, 0.0383], ["O", 0.0915, 0.7929, 0.7947], ["O", 0.8326, 0.3633, 0.6414], ["Ti", 0.6167, 0.351, 0.3199], ["Sr", 0.2639, 0.5968, 0.5487], ["O", 0.7682, 0.056, 0.3908], ["Sr", 0.6903, 0.6047, 0.3601], ["O", 0.3376, 0.7748, 0.4593]]}, "run_times": ["r²SCAN and HSE06 on the channel's crystal in our DFT code (8 atoms): 26 s on 16 vCPUs (Intel Xeon).", "melt, quench and vibrations of the glass with PET-MAD, 6 runs (101 atoms): 1,499 to 1,997 s each on 4 vCPUs (AMD EPYC).", "r²SCAN relaxation of the glass in our DFT code, 6 runs (101 atoms): 167 to 757 s each on 16 vCPUs (AMD EPYC, Intel Xeon).", "levels of the glass in our DFT code, once with HSE06 and twice with dielectric-dependent PBE0, 6 runs (101 atoms): 287 to 1,269 s each on 16 vCPUs (AMD EPYC, Intel Xeon).", "melt and quench of the insulator on the channel with PET-MAD, 10 runs (219 atoms): 467 to 1,057 s each on 16 vCPUs (AMD EPYC, Intel Xeon).", "r²SCAN relaxation of the stack in our DFT code, 10 runs (219 atoms): 184 to 561 s each on 16 vCPUs (AMD EPYC, Intel Xeon)."]}